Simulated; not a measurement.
{"step": "Ru(dmbd)(CO)3* → Ru(CO)3* + dmbd*", "abbreviations": {"dmbd": "2,3-dimethylbutadiene, C6H10"}, "face": "Ru(10-11)", "about": "Part of a network of reactions for the thermal atomic layer deposition of Ru on itself. The slab was cut from the crystal at rev-vdW-DF2's lattice (a = 2.711, c = 4.276 Å), and is 6.5 Å thick, with its lowest 50% of atoms held. In rev-vdW-DF2 its surface energy is 10% above that of the lowest face that was tried, (0001). In rev-vdW-DF2's tests of this slab with Cl, CO and an adatom, a finer k-mesh than the energies' moved an energy of adsorption by up to 0.02 eV (1.0%), a wider cell (where the site was the same) by 0.008 eV (0.4%), and more held layers by 0.09 eV (4.8%), where the percentages are of those energies' mean size.", "method": "Plane-wave PAW DFT in our DFT code. rev-vdW-DF2 made the structures and vibrations, from starts that learned potentials proposed, and r²SCAN+rVV10, optB88-vdW and RPBE are single points on those structures. optB88-vdW is close kin to rev-vdW-DF2, so their agreement shows little, and RPBE has no dispersion, so it binds large fragments too weakly. A star marks what is adsorbed. Each fragment is alone in its cell on a clean face, where a film that grows is crowded and rough. Energies are electronic, with no zero-point energy unless they say so. The slab is Ru96, with its lowest 48 atoms held, in a cell of 1.59 nm² by 25 Å, with a dipole correction. Its k-mesh is 2×2 shifted for structures and 2×2 shifted for energies, which are extrapolated from a Gaussian smearing of 0.2 eV. Each energy had a search for lower electronic states. rev-vdW-DF2's also tested for a magnet, and the other methods have spin only where it found one. Wavenumbers are with the slab held still, so by the reduced mass the stretch of a bond to one of its atoms is too low, by up to about half where that atom is much the lighter. Reactants and products are each at their lowest found, and apart, from runs that aren't among those timed here. For a metal complex that any cycle doses, a whole silane, H2, O2, O3 and N2O, that is only among the forms in which it lands from the gas. Free molecules and solids were relaxed in rev-vdW-DF2 too, in cells and meshes of their own, and each method has one cutoff for them and the slab. Atoms count as bonded within 1.22 times the sum of their covalent radii plus 0.1 Å, and hollows of different stacking aren't told apart.", "search": "The learned potential PET-MAD began 64 scans, and refined the lowest, which it also tried at 24 other places. Another learned potential climbed from 32 copies of the lowest tops. DFT tried 2 of the lowest paths, and a lower one may exist. Moves between sites and conformers are taken to be faster than the step. One calculator jumped between all these structures, which is the likely cause of any warning on its trajectory's energy.", "known_errors": ["Against 15 barriers of small molecules on Ru, Rh, Ir and NiAl, derived from measurements (three are those of functionals that match molecular beams, one of them RPBE), the mean absolute error was 0.41 eV (46% of the mean size) in rev-vdW-DF2, 0.50 (55%) in r²SCAN+rVV10, 0.35 (39%) in optB88-vdW and 0.16 (18%) in RPBE. On average rev-vdW-DF2 put the 7 from the gas 0.56 eV (77%) too low, the 5 splittings on the surface 0.29 eV (31%) too low and the 3 recombinations 0.28 eV (22%) too high. In rev-vdW-DF2, 29 differences between them of over 0.2 eV (0.87 on average) were 58% off, and 86% had the right sign. So rev-vdW-DF2 missed our pass mark (0.2 eV and 25%, with differences under 50% off and 85% right in sign). RPBE met it. Trends between faces are barely tested. No measured case had a halogen, a precursor or a large ligand, or was on Mo or a silicide.", "In all 26 whole reactions that were checked against tabulated enthalpies (of metal halides, carbonyls and RuO₄), all four methods put the way from the gaseous precursor to the film too far uphill, by a mean 1.6 to 1.9 eV a molecule (47% to 57% of the mean size). Their spread doesn't show this error, and how it's shared among the steps is unknown.", "A random 162 steps were searched again on PET-MAD alone, about three times as hard and from another seed. In rev-vdW-DF2 its top was over 0.1 eV lower (about 14% of a typical barrier) in 24, and that much higher in 11. Only 10 of the lower ones were converged saddles that lead to the products, and those were at most 0.5 eV lower.", "As a test of the program alone, VASP made r²SCAN+rVV10 single points on the same structures for 1099 steps of smaller fragments without spin. Its barriers differed from our DFT code's by a mean 0.004 eV (0.6% of their mean size), and by at most 0.03."], "outcome": "On the lowest proposed path DFT couldn't converge this step's saddle, so the barrier is only an estimate, which may be too high or too low. The top is no stationary point: DFT relaxed it with its reacting coordinates held where PET-MAD's path was highest, and with springs on any other bond within the adsorbate that was about to part. Its distances from the slab were held too, as a first relaxation slid away from that point or was otherwise unsound. ", "reaction_energy_eV": {"rev-vdW-DF2": -0.37, "r²SCAN+rVV10": -0.34, "optB88-vdW": -0.35, "RPBE": -0.43, "range": "0.09 eV, 24% of their mean size (0.03 eV without RPBE)", "signs": "agree"}, "in_rev-vdW-DF2": {"apart": {"Ru(dmbd)(CO)3*": "Ru to 4 Ru; C to 2 Ru (×2); H to 1 Ru (×2); C to 1 Ru (×2); O to 2 Ru", "Ru(CO)3*": "Ru to 4 Ru; C to 4 Ru; C to 2 Ru; O to 2 Ru", "dmbd*": "C to 2 Ru (×2); C to 1 Ru (×2)"}, "at_the_top": {"bonds_to_the_slab_Å": {"Ru1–Ru(s)": [2.64, 2.65, 2.71, 2.72], "C2–Ru(s)": [2.21, 2.3], "C5–Ru(s)": [2.45], "C10–Ru(s)": [2.17], "C11–Ru(s)": [2.36], "C20–Ru(s)": [2.03], "C22–Ru(s)": [2.01]}, "own_bonds_Å": {"C2–C5": 1.48, "C5–C6": 1.52, "C5–C10": 1.44, "Ru1–C11": 2.43, "C10–C11": 1.46, "Ru1–H12": 1.88, "C11–H12": 1.16, "C10–C14": 1.51, "Ru1–C18": 1.9, "C18–O19": 1.16, "Ru1–C20": 2.09, "C20–O21": 1.2, "Ru1–C22": 2.09, "C22–O23": 1.2}, "bader_charge_e": -1.1, "bader_charges_e": {"Ru1": 0.47, "C2": -0.28, "C5": -0.09, "C6": 0.01, "C10": -0.08, "C11": -0.24, "C14": 0.02, "C18": 0.91, "O19": -1.11, "C20": 0.63, "O21": -1.12, "C22": 0.65, "O23": -1.11}, "work_function_eV": {"clean": 5.2, "with_it": 4.89}, "d_band_centre_of_the_bonded_atoms_when_clean_eV": -1.38, "largest_move_of_a_slab_atom_Å": 0.18, "wavenumbers_cm-1": "31 47 49 61 68 86 96 126 134 149 171 178 184 192 196 230 266 278 285 302 340 351 361 379 389 397 435 446 464 473 482 499 512 539 660 694 871 944 953 974 986 994 1029 1108 1147 1238 1282 1301 1317 1344 1358 1400 1414 1417 1436 1446 1633 1667 1971 2305 2618 2781 2890 2912 2958 2964 2971 3010 3064", "structure_Å": "Ru1 0.00 0.00 1.75; C2 2.27 -4.81 1.67; H3 1.30 -4.90 2.22; H4 2.77 -5.81 1.86; C5 3.15 -3.69 2.08; C6 4.45 -4.06 2.76; H7 5.27 -3.35 2.59; H8 4.26 -4.09 3.85; H9 4.80 -5.06 2.45; C10 2.63 -2.37 2.34; C11 1.23 -2.07 2.06; H12 0.93 -1.24 2.81; H13 0.52 -2.90 2.20; C14 3.46 -1.40 3.15; H15 3.01 -0.40 3.17; H16 3.54 -1.75 4.19; H17 4.49 -1.30 2.76; C18 -0.54 0.98 3.28; O19 -0.88 1.58 4.21; C20 1.75 1.12 1.62; O21 2.47 1.84 2.27; C22 -1.78 -1.09 1.79; O23 -2.42 -1.89 2.41; Ru(s) 1.83 0.29 -0.23; Ru(s) 0.06 -1.83 -0.24; Ru(s) -2.01 -0.12 0.05; Ru(s) -0.23 2.02 0.05; Ru(s) 2.93 -5.98 -0.21; Ru(s) 0.84 -4.36 0.04; Ru(s) 2.64 -2.22 0.18"}}, "notes": ["Whatever has over nine atoms other than H is in a wider cell than the rest. Each energy is taken against its own cell's clean slab."], "doubts": ["Some of these results are doubtful; see the notes after them."], "notes_on_the_results": {"doubts": ["Ru(CO)3* has a ligand that touches its Ru only by another atom than the usual C, which is 2.82 Å away.", "On PET-MAD the molecule broke as it landed in 15 of 112 tries, so it probably also has a faster way to split than this one."]}, "run_times": ["a search for a fragment's poses with the learned potential PET-MAD (119 atoms): 2,431 s on 16 vCPUs (AMD EPYC).", "a search for a step's saddles with the learned potential PET-MAD (119 atoms): 6,482 s on 16 vCPUs (Intel Xeon).", "rev-vdW-DF2 search for a saddle and its ends in our DFT code, with the learned potential PET-MAD choosing the steps, 3 runs (119 atoms): 1,761 to 19,085 s each on 16 vCPUs (AMD EPYC, Intel Xeon).", "rev-vdW-DF2 relaxation of a slab in our DFT code (96 atoms): 107 s on 16 vCPUs (Intel Xeon).", "rev-vdW-DF2 single point on a slab in our DFT code, with a search for lower electronic states, 3 runs (96 to 119 atoms): 45 to 593 s each on 16 vCPUs (AMD EPYC, Intel Xeon).", "r²SCAN+rVV10 single point on a slab in our DFT code, with a search for lower electronic states, 2 runs (96 to 119 atoms): 367 to 422 s each on 16 vCPUs (AMD EPYC, Intel Xeon).", "optB88-vdW single point on a slab in our DFT code, with a search for lower electronic states, 2 runs (96 to 119 atoms): 58 to 166 s each on 16 vCPUs (AMD EPYC, Intel Xeon).", "RPBE single point on a slab in our DFT code, with a search for lower electronic states, 2 runs (96 to 119 atoms): 39 to 263 s each on 16 vCPUs (AMD EPYC, Intel Xeon).", "searches for saddles and their ends with a learned potential, and not DFT (119 atoms): 41 s on one shared H100.", "rev-vdW-DF2 relaxation of a held top in our DFT code, with the learned potential PET-MAD choosing the steps, 2 runs (119 atoms): 229 to 363 s each on 16 vCPUs (AMD EPYC).", "rev-vdW-DF2 force constants of an adsorbate by finite differences in our DFT code, 4 runs (119 atoms): 1,230 to 2,151 s each on 16 vCPUs (AMD EPYC, Intel Xeon)."]}